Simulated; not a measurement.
{"formula": "CdIn2Te4", "space_group": "I-4", "property": "piezoelectric response", "method": {"name": "r²SCAN+rVV10, from the Berry phases and stresses of strained cells, the Born charges and the vibrations at Γ, at 0 K, with the response to a field in r²SCAN", "program": "dft", "known_error": "In our tests of r²SCAN on three crystals like wurtzite, d₃₃ was 2 to 20% from the measured one, and a soft crystal's coefficients, or those whose electrons' and atoms' parts largely cancel, can be much further off."}, "notes": ["The coefficients are the independent ones of one domain, in Voigt's notation, with x along a and y in the plane of a and b. e is for a held strain, and d for a free crystal. Both change sign in the inverted crystal.", "The values leave out spin–orbit coupling.", "The remaining notes are on the crystal's structure and ground state.", "The gap in r²SCAN+rVV10 is typically 20 to 30% too narrow, by our tests.", "With spin–orbit coupling a gap in r²SCAN+rVV10 is usually too narrow, so it needn't be nearer the real one than the gap without."], "caution": "Some of these results are doubtful; see the notes after them.", "values": {"largest_longitudinal_e_C_per_m2": 0.19, "largest_longitudinal_d_pC_per_N": 4.6, "largest_shear_d_pC_per_N": 9.0, "size_of_hydrostatic_d_pC_per_N": 0.0, "largest_longitudinal_g_mV_m_per_N": 44.5, "largest_thickness_coupling_k2_percent": 0.6, "largest_shear_thickness_coupling_k2_percent": 1.3, "largest_clamped_film_e31f_C_per_m2": 0.18, "largest_harvesting_figure_GPa": 0.31, "e_C_per_m2": {"e14": 0.15, "e15": 0.03, "e31": 0.03, "e36": 0.18}, "d_pC_per_N": {"d14": 7.3, "d15": 1.4, "d31": 1.4, "d36": 8.5}, "elastic_constants_GPa": {"C11": 39.6, "C12": 21.5, "C13": 23.5, "C33": 41.6, "C44": 21.3, "C66": 20.6, "C16": 0.2}}, "structure": {"cell": {"a": 6.292, "c": 12.475}, "sites": [["Cd", "2a", 0, 0, 0], ["In", "2b", 0, 0, 0.5], ["In", "2c", 0, 0.5, 0.25], ["Te", "8g", 0.2236, 0.2721, 0.6376]], "relaxed_in": "r²SCAN+rVV10", "starting_structure": "a measured one from the Crystallography Open Database"}, "ground_state": {"method": "r²SCAN+rVV10", "program": "dft", "energy_above_hull_meV_per_atom": 0, "magnetic_order": "none"}, "notes_on_the_results": {"notes": ["The longitudinal e is largest in size along (x, y, z) = (0.63, 0.52, 0.58), at +0.19 C/m². Of that, −0.54 comes from the electrons with the atoms held, and +0.73 from the atoms' shifts.", "A plate's most nearly longitudinal thickness vibration has a coupling k² of up to 0.6%, with the plate's normal along (x, y, z) = (0.64, 0.52, 0.56). Along it, the static permittivity with the cell held is 11.5, and the stiffness against stretching is 56 GPa. A shear thickness vibration's k² is up to 1.3%, with the normal along (x, y, z) = (0.07, 0.71, 0.70). Its motion is along (x, y, z) = (1.00, −0.07, −0.06), with an e of 0.17 C/m² in size and a stiffness at zero field of 20.8 GPa. The static permittivity along that normal is 11.5.", "In a film that its substrate holds in the plane, the transverse coefficient e₃₁,f, which is the charge on its faces for a stretch in the plane, is up to 0.18 C/m² in size, with the film's normal along c. With that normal, e₃₁,f is −0.18 C/m² for a stretch along (x, y, z) = (−0.65, 0.76, 0.00), against +0.18 for one across that. Of the −0.18, +0.49 comes from the electrons with the atoms held, and −0.67 from the atoms' shifts, to which the vibration at 147 cm⁻¹ (59% Te and 31% In, by kinetic energy) gives −0.56. The harvesting figure e₃₁,f²/ε is up to 0.31 GPa, with the normal along c, where the film's relative permittivity is 11.8.", "In size, the largest longitudinal d is 4.6 pC/N, along (x, y, z) = (0.64, 0.50, 0.58). The largest voltage coefficient g of a plate with electrodes on its faces, which is d over the free crystal's permittivity, both along its normal, is 44.5 mV m/N, along (x, y, z) = (0.65, 0.51, 0.57). The largest shear coefficient of any cut is 9.0 pC/N in size, with the field along c, and the shear in the plane normal to the field. The crystal isn't polar, so an equal pressure on all sides gives no polarisation.", "The electrons' and the atoms' parts largely cancel, so e and the figures that follow from it are rough."]}, "run_times": {"this_property": ["r²SCAN+rVV10 finite-difference Γ-point phonons with their ground state (7 atoms, 5×5×5 k-mesh): 2.1 min on 4 vCPUs (AMD EPYC 9R45).", "r²SCAN DFPT permittivity and Born charges with their ground state (7 atoms, 5×5×5 k-mesh, 9×9×9 k-mesh for the density and further k-points of its own for the field's response): 2.1 min on 16 vCPUs (Intel Xeon).", "r²SCAN+rVV10 single point with Berry-phase polarisation, 4 runs (7 atoms, 6×6×6 k-mesh): 65 s to 2.0 min each on 4 vCPUs, summing to 6.2 min.", "r²SCAN+rVV10 single point with Berry-phase polarisation (7 atoms, 6×6×6 k-mesh): 55 s on 16 vCPUs (AMD EPYC).", "Together these used 82 vCPU-minutes."]}}